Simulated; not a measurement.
{"formula": "Sc8Ni2Ag", "space_group": "C2/m", "property": "altermagnetism and spin splitting", "method": {"name": "r²SCAN", "program": "dft", "known_error": "Its classing of a given order agreed with a second analysis for all 137 antiferromagnets in our tests, so it is as sure as the calculated order and structure."}, "notes": ["The remaining notes are on the crystal's structure and ground state.", "r²SCAN can give a metal moments that are too large, or that the real one lacks, and can choose the wrong order."], "structure": {"cell": {"a": 16.362, "b": 3.323, "c": 8.684, "beta": 101.3}, "sites": [["Sc", "4i", 0.1597, 0, 0.5083], ["Sc", "4i", 0.1776, 0, 0.8842], ["Sc", "4i", 0.366, 0, 0.821], ["Sc", "4i", 0.4719, 0, 0.3134], ["Ni", "4i", 0.2563, 0, 0.276], ["Ag", "2a", 0, 0, 0]], "relaxed_in": "r²SCAN", "starting_structure": "a calculated one from the Alexandria database"}, "values": {"is_altermagnet": false, "largest_spin_moment_within_a_sphere_μB": 0.43}, "ground_state": {"method": "r²SCAN", "program": "dft", "energy_above_hull_meV_per_atom": 83, "magnetic_order": "antiferromagnetic"}, "notes_on_the_results": {"notes": ["In the calculated order, spins are opposed in all of the Sc4–Sc4 pairs at 3.19 Å and in none at 3.32 Å. An element's sites are numbered as they come in the structure. The real crystal's pattern can be another.", "It isn't an altermagnet, since a translation takes one spin's atoms to the other's, which makes the two spins' bands the same at every k-point. None of the orders that were searched is one."]}}